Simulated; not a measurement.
{"formula": "Sc3Ga5O12", "space_group": "Ia-3d", "property": "point defect", "of": {"defect": "Mn on Sc's site"}, "method": {"name": "HSE06 supercell at one k-point, with the atoms held where r²SCAN left them after a search in PBEsol, and corrected for its size", "program": "VASP 6.6.1, with our DFT code for the band gap and the permittivities, and pydefect 0.10.1 for the correction", "known_error": "Twelve levels of V to Ni in five semiconductors, none an oxide or halide, lay 0.2 eV too near the valence band on average and up to 0.75."}, "notes": ["Only the nearest neighbours are listed, so longer bonds may be left out.", "The remaining notes are on the crystal's structure and ground state.", "The gap in r²SCAN is typically 20 to 30% too narrow, by our tests."], "caution": "Some of these results are doubtful; see the notes after them.", "values": {"host_band_gap_eV": 5.45, "stable_charges": [2, 1, 0, -1], "transition_levels": [{"charges": "+2/+1", "above_valence_band_eV": 0.13, "below_conduction_band_eV": 5.32}, {"charges": "+1/0", "above_valence_band_eV": 1.04, "below_conduction_band_eV": 4.41}, {"charges": "0/-1", "above_valence_band_eV": 1.89, "below_conduction_band_eV": 3.55}]}, "structure": {"cell": {"a": 11.95}, "sites": [["Sc", "24c", 0.125, 0, 0.25], ["Ga", "16a", 0, 0, 0], ["Ga", "24d", 0.375, 0, 0.25], ["O", "96h", 0.0242, 0.0596, 0.6519]], "relaxed_in": "r²SCAN", "starting_structure": "a calculated one from the Alexandria database"}, "ground_state": {"method": "r²SCAN", "program": "our DFT code", "energy_above_hull_meV_per_atom": 51, "magnetic_order": "none"}, "notes_on_the_results": {"notes": ["Charges from +4 to −2 were calculated, in a supercell of 80 atoms whose images lie 10.3 Å apart. There, at one mean-value k-point, away from Γ, VASP relaxed 46 defect structures with PBEsol, and then, with r²SCAN, the best at each charge that the defect held. A relaxation stops, often at its first step in the second functional, once it is predicted to gain under 4 meV more in the first or 8 meV in the second, and that gain is counted. One that runs out of steps may have up to 50 meV left. The size correction (after Kumagai and Oba) uses a static permittivity of 21.", "VASP then ran HSE06 on seven of the defect's structures and on the perfect cell, with the atoms held. Those are the states that were stable in r²SCAN or might become so, with any other spin that lay lowest in PBEsol but that neither of the two could hold, and the hybrid hasn't tested any other charge. The valence-band top is the perfect cell's highest level, moved by r²SCAN's step from its k-point to the true top, and the gap of 5.4 eV is HSE06's by our DFT code.", "As the Fermi level rises through the gap, the defect's charge goes from +2 to +1, then 0, then −1. (+2/+1) lies 0.13 eV above the valence-band top and 5.32 eV below the conduction-band bottom. (+1/0) lies 1.04 eV above the valence-band top and 4.41 eV below the conduction-band bottom. (0/−1) lies 1.89 eV above the valence-band top and 3.55 eV below the conduction-band bottom.", "Counting from the valence-band top, the study from r²SCAN's energies, in the same gap, has (+2/+1) at 0.34 eV; (+1/0) at 1.56 eV; (0/−1) at 2.29 eV.", "At a charge of +2, with four unpaired electrons and 72% of the atoms' spin on one Mn, it has 6 O at 1.94 to 2.09 Å, where Sc had 8 O at 2.25 to 2.32 Å (of which 2 O are now 2.72 to 2.97 Å away). At a charge of +1, with three unpaired electrons and 89% of the atoms' spin on one Mn, it has 6 O at 1.90 to 2.24 Å, where Sc had 8 O at 2.25 to 2.32 Å (of which 2 O are now 2.99 Å away), and lies 0.6 Å off the site. At a charge of 0, with four unpaired electrons and 93% of the atoms' spin on one Mn, it has 6 O at 2.02 to 2.37 Å, where Sc had 8 O at 2.25 to 2.32 Å (of which 2 O are now 2.56 to 2.59 Å away). At a charge of −1, with five unpaired electrons and 96% of the atoms' spin on one Mn, it has 8 O at 2.34 to 2.37 Å, where Sc had 8 O at 2.25 to 2.32 Å.", "In HSE06 some of the charge is in a band at a charge of +4 and −2, so those are left out.", "At a charge of +3, HSE06 leaves a force of 0.9 eV/Å, net of any in the perfect cell, on an atom of a localised state that misses being stable by 0.25 eV, so that state might gain up to some tenths of an eV by relaxing.", "Where Mn has a partly filled d or f shell, its levels are less sure, since its structures and spins come from semilocal functionals, and a hybrid too can misplace such a shell. That near the valence-band top, and at so high a charge, (+2/+1) may not lie in the gap at all, given the error of the correction for the cell's size.", "In the study in r²SCAN, the last hole at a charge of +2 is bound hardly more deeply, if at all, than one that traps itself in the perfect crystal, which gains 0.66 eV with its self-interaction avoided. So it may belong or pass to the host, and that charge may not be stable. HSE06 often makes so wide a gap too narrow, by a few tenths of an eV or, in the widest, by over 2 eV, so levels may lie further from one edge or both than is given, and one just inside the true gap may be missed."]}, "run_times": {"this_property": ["Our DFT code, r²SCAN single point (80 atoms, 3×3×3 k-mesh): 19 s on 4 vCPUs (Intel Xeon 6975P-C).", "Our DFT code, HSE06 single point (80 atoms, 2×2×2 k-mesh): 4.2 min on 16 vCPUs (Intel Xeon).", "Our DFT code, r²SCAN single point with band energies (80 atoms, 3×3×3 k-mesh, bands at 4 k-points): 25 s on 4 vCPUs (Intel Xeon 6975P-C).", "Our DFT code, r²SCAN DFPT Γ-point phonons, permittivity and Born charges with their ground state (80 atoms, 3×3×3 k-mesh, further k-points of its own for the field's response): 11 s on one H100 GPU.", "pydefect, finite-size charge corrections, 52 runs: 2 to 4 s each on 4 vCPUs, summing to 1.9 min.", "Its runs, timed or not, include those on the perfect crystal, and the semilocal search for the defect's structures."]}}